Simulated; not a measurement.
{"formula": "CuV2O6", "space_group": "C2/c", "property": "infrared spectrum", "method": {"name": "r²SCAN, from the harmonic vibrations at Γ and the Born charges, with those charges from Berry phases, and with the electronic permittivity in HSE06", "program": "dft", "known_error": "In our tests of r²SCAN on 200 measured infrared and Raman lines of 41 crystals, half of the frequencies were within 1.6% and nine in ten within 7%, soft ones worst, but no intensity was compared with a measurement; none of those tests was on a magnet."}, "notes": ["In our tests HSE06's electronic permittivity was 5% below the measured one in MnO, and 7 to 25% below PBEsol+U's in four oxides.", "By symmetry, the optical modes are 13Ag + 14Bg, seen in Raman spectra alone; and 12Au + 12Bu, seen in infrared spectra alone.", "Only a few kinds of bond are examined in naming a mode's motion, so it may also stretch others.", "The lines are at their harmonic, transverse frequencies. Stability away from Γ wasn't calculated. Intensities are areas, averaged over directions and for a mole of the formula as it's written. A relative one has the largest as 100, and is null where symmetry forbids the line. Brackets give the direction of the field that is absorbed. Only the main shares of the kinetic energy are given.", "The remaining notes are on the crystal's structure and ground state.", "r²SCAN can choose the wrong magnetic order, or give one to a crystal that really has none."], "caution": "The crystal's structure or ground state is in some doubt; see the notes after the results.", "values": {"infrared_active_lines": 24, "strongest_line_cm-1": 649, "its_intensity_km_per_mol": 4895, "total_intensity_km_per_mol": 10870, "highest_polar_longitudinal_frequency_cm-1": 1033, "lines": [{"frequency_cm-1": 68, "symmetry": "Bg", "relative_intensity": null, "raman_active": true, "kinetic_energy": "O 57%, V 25%, Cu 18%"}, {"frequency_cm-1": 91, "symmetry": "Bu (⊥ b)", "relative_intensity": 0, "raman_active": false, "kinetic_energy": "O 48%, Cu 39%"}, {"frequency_cm-1": 96, "symmetry": "Ag", "relative_intensity": null, "raman_active": true, "kinetic_energy": "V 49%, O 45%"}, {"frequency_cm-1": 98, "symmetry": "Bg", "relative_intensity": null, "raman_active": true, "kinetic_energy": "Cu 75%, O 23%"}, {"frequency_cm-1": 107, "symmetry": "Ag", "relative_intensity": null, "raman_active": true, "kinetic_energy": "O 67%, V 22%"}, {"frequency_cm-1": 127, "symmetry": "Bu (⊥ b)", "relative_intensity": 2, "raman_active": false, "kinetic_energy": "O 51%, Cu 44%"}, {"frequency_cm-1": 128, "symmetry": "Bg", "relative_intensity": null, "raman_active": true, "kinetic_energy": "V 39%, Cu 32%, O 30%"}, {"frequency_cm-1": 132, "symmetry": "Au (∥ b)", "relative_intensity": 0, "raman_active": false, "kinetic_energy": "O 61%, V 26%"}, {"frequency_cm-1": 137, "symmetry": "Ag", "relative_intensity": null, "raman_active": true, "kinetic_energy": "O 50%, Cu 37%"}, {"frequency_cm-1": 149, "symmetry": "Ag", "relative_intensity": null, "raman_active": true, "kinetic_energy": "O 50%, V 49%"}, {"frequency_cm-1": 164, "symmetry": "Bu (⊥ b)", "relative_intensity": 0, "raman_active": false, "kinetic_energy": "O 75%, Cu 15%"}, {"frequency_cm-1": 177, "symmetry": "Au (∥ b)", "relative_intensity": 0, "raman_active": false, "kinetic_energy": "O 70%, Cu 17%"}, {"frequency_cm-1": 182, "symmetry": "Bg", "relative_intensity": null, "raman_active": true, "kinetic_energy": "O 71%, Cu 20%"}, {"frequency_cm-1": 206, "symmetry": "Bg", "relative_intensity": null, "raman_active": true, "kinetic_energy": "O 52%, V 43%"}, {"frequency_cm-1": 209, "symmetry": "Bu (⊥ b)", "relative_intensity": 0, "raman_active": false, "kinetic_energy": "O 54%, V 37%"}, {"frequency_cm-1": 217, "symmetry": "Au (∥ b)", "relative_intensity": 0, "raman_active": false, "kinetic_energy": "O 90%"}, {"frequency_cm-1": 227, "symmetry": "Au (∥ b)", "relative_intensity": 0, "raman_active": false, "kinetic_energy": "O 70%, V 30%"}, {"frequency_cm-1": 231, "symmetry": "Bg", "relative_intensity": null, "raman_active": true, "kinetic_energy": "O 88%"}, {"frequency_cm-1": 241, "symmetry": "Bu (⊥ b)", "relative_intensity": 0, "raman_active": false, "kinetic_energy": "O 90%"}, {"frequency_cm-1": 245, "symmetry": "Ag", "relative_intensity": null, "raman_active": true, "kinetic_energy": "O 88%"}, {"frequency_cm-1": 290, "symmetry": "Ag", "relative_intensity": null, "raman_active": true, "kinetic_energy": "O 85%"}, {"frequency_cm-1": 291, "symmetry": "Bg", "relative_intensity": null, "raman_active": true, "kinetic_energy": "O 92%"}, {"frequency_cm-1": 294, "symmetry": "Bu (⊥ b)", "relative_intensity": 3, "raman_active": false, "kinetic_energy": "O 76%, V 20%"}, {"frequency_cm-1": 326, "symmetry": "Ag", "relative_intensity": null, "raman_active": true, "kinetic_energy": "O 57%, V 26%, Cu 17%"}, {"frequency_cm-1": 329, "symmetry": "Au (∥ b)", "relative_intensity": 0, "raman_active": false, "kinetic_energy": "O 77%, V 18%"}, {"frequency_cm-1": 333, "symmetry": "Bg", "relative_intensity": null, "raman_active": true, "kinetic_energy": "O 72%"}, {"frequency_cm-1": 339, "symmetry": "Au (∥ b)", "relative_intensity": 0, "raman_active": false, "kinetic_energy": "O 57%, V 30%"}, {"frequency_cm-1": 358, "symmetry": "Au (∥ b)", "relative_intensity": 0, "raman_active": false, "kinetic_energy": "O 80%, Cu 18%"}, {"frequency_cm-1": 366, "symmetry": "Bu (⊥ b)", "relative_intensity": 5, "raman_active": false, "kinetic_energy": "O 51%, Cu 33%, V 17%"}, {"frequency_cm-1": 373, "symmetry": "Bg", "relative_intensity": null, "raman_active": true, "kinetic_energy": "O 59%, Cu 27%"}, {"frequency_cm-1": 373, "symmetry": "Ag", "relative_intensity": null, "raman_active": true, "kinetic_energy": "O 66%, V 19%, Cu 16%"}, {"frequency_cm-1": 393, "symmetry": "Bu (⊥ b)", "relative_intensity": 1, "raman_active": false, "kinetic_energy": "O 90%"}, {"frequency_cm-1": 401, "symmetry": "Bg", "relative_intensity": null, "raman_active": true, "kinetic_energy": "O 92%"}, {"frequency_cm-1": 422, "symmetry": "Ag", "relative_intensity": null, "raman_active": true, "kinetic_energy": "O 92%"}, {"frequency_cm-1": 441, "symmetry": "Au (∥ b)", "relative_intensity": 4, "raman_active": false, "kinetic_energy": "O 84%"}, {"frequency_cm-1": 484, "symmetry": "Bu (⊥ b)", "relative_intensity": 2, "raman_active": false, "kinetic_energy": "O 62%, V 38%"}, {"frequency_cm-1": 535, "symmetry": "Ag", "relative_intensity": null, "raman_active": true, "kinetic_energy": "O 68%, V 32%"}, {"frequency_cm-1": 584, "symmetry": "Au (∥ b)", "relative_intensity": 0, "raman_active": false, "kinetic_energy": "V 71%, O 29%"}, {"frequency_cm-1": 590, "symmetry": "Bg", "relative_intensity": null, "raman_active": true, "kinetic_energy": "V 73%, O 27%"}, {"frequency_cm-1": 649, "symmetry": "Bu (⊥ b)", "relative_intensity": 100, "raman_active": false, "kinetic_energy": "O 80%, V 20%", "motion": "stretches V–O"}, {"frequency_cm-1": 659, "symmetry": "Ag", "relative_intensity": null, "raman_active": true, "kinetic_energy": "O 81%, V 19%", "motion": "stretches V–O"}, {"frequency_cm-1": 788, "symmetry": "Bg", "relative_intensity": null, "raman_active": true, "kinetic_energy": "O 69%, V 31%", "motion": "stretches V–O"}, {"frequency_cm-1": 830, "symmetry": "Au (∥ b)", "relative_intensity": 2, "raman_active": false, "kinetic_energy": "O 73%, V 27%", "motion": "stretches V–O"}, {"frequency_cm-1": 841, "symmetry": "Bu (⊥ b)", "relative_intensity": 46, "raman_active": false, "kinetic_energy": "O 69%, V 31%", "motion": "stretches V–O"}, {"frequency_cm-1": 862, "symmetry": "Ag", "relative_intensity": null, "raman_active": true, "kinetic_energy": "O 70%, V 30%", "motion": "stretches V–O"}, {"frequency_cm-1": 883, "symmetry": "Bg", "relative_intensity": null, "raman_active": true, "kinetic_energy": "O 71%, V 29%", "motion": "stretches V–O"}, {"frequency_cm-1": 890, "symmetry": "Au (∥ b)", "relative_intensity": 45, "raman_active": false, "kinetic_energy": "O 75%, V 25%", "motion": "stretches V–O"}, {"frequency_cm-1": 935, "symmetry": "Bg", "relative_intensity": null, "raman_active": true, "kinetic_energy": "O 96%", "motion": "stretches V–O"}, {"frequency_cm-1": 938, "symmetry": "Au (∥ b)", "relative_intensity": 4, "raman_active": false, "kinetic_energy": "O 97%", "motion": "stretches V–O"}, {"frequency_cm-1": 948, "symmetry": "Bu (⊥ b)", "relative_intensity": 4, "raman_active": false, "kinetic_energy": "O 79%, V 21%", "motion": "stretches V–O"}, {"frequency_cm-1": 958, "symmetry": "Ag", "relative_intensity": null, "raman_active": true, "kinetic_energy": "O 82%, V 18%", "motion": "stretches V–O"}]}, "structure": {"cell": {"a": 9.654, "b": 8.592, "c": 5.924, "beta": 107.25}, "sites": [["Cu", "4e", 0, 0.0782, 0.25], ["V", "8f", 0.1986, 0.4095, 0.2288], ["O", "8f", 0.1202, 0.0854, 0.6804], ["O", "8f", 0.1369, 0.4879, 0.9398], ["O", "8f", 0.1433, 0.2269, 0.2258]], "relaxed_in": "r²SCAN", "starting_structure": "a calculated one from the Alexandria database"}, "ground_state": {"method": "r²SCAN", "program": "dft", "energy_above_hull_meV_per_atom": 7, "magnetic_order": "antiferromagnetic"}, "notes_on_the_results": {"notes": ["The Born charges, as means over directions and each element's atoms, are 2.48 for Cu, 4.67 for V and −1.97 for O. A line's dipole needn't follow from the mean Born charges, since their principal values run from 1.79 to 3.05 for Cu, from 3.25 to 5.96 for V and from −5.79 to −0.51 for O.", "The remaining notes are on the crystal's structure and ground state.", "The crystal lies 7 meV per atom above another structure of this formula, one from the Materials Project in space group P-1.", "Without a U, the gap in r²SCAN of a compound with moments on an open d shell can be several times too narrow."]}, "run_times": {"this_property": ["r²SCAN finite-difference Γ-point phonons with their ground state (18 atoms, 96 k-points, spin-polarised): 12 min on 16 vCPUs (Intel Xeon).", "r²SCAN single point with Berry-phase polarisation, 28 runs (18 atoms, 252 k-points, spin-polarised): 27 s to 2.6 min each on 16 vCPUs, summing to 33 min.", "HSE06 single point (18 atoms, 40 k-points, spin-polarised): 87 s on 16 vCPUs (Intel Xeon).", "HSE06 DFPT permittivity and Born charges with their ground state (18 atoms, 40 k-points, further k-points of its own for the field's response, spin-polarised): 5.6 min on 32 vCPUs (Intel Xeon).", "Together these used 16 vCPU-hours."]}}